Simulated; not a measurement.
{"formula": "Hf2ZnC", "space_group": "R3m", "property": "electric field gradients and quadrupole couplings", "method": {"name": "r²SCAN", "program": "dft", "known_error": "In our tests on 74 crystals, 83 quadrupole couplings of various elements lay typically 10% from the measured ones, and within 25% four times in five, though small ones can be far off."}, "notes": ["The gradients are for atoms at rest. Vzz is the tensor's principal value of largest size. A coupling is the size of eQVzz/h, for the isotope's tabulated quadrupole moment Q (Stone, IAEA, INDC(NDS)-0833, 2021). A site's number counts its element's sites in the structure's order.", "Spin–orbit coupling is left out, which can move the gradients at and beside Hf. In our tests it moved some heavy elements' by next to nothing, and Bi's in Bi₂Se₃ by over half."], "caution": "Some of these results are doubtful; see the notes after them.", "structure": {"cell": {"a": 3.251, "c": 21.447}, "sites": [["Hf", "3a", 0, 0, 0], ["Hf", "3a", 0, 0, 0.2162], ["Zn", "3a", 0, 0, 0.442], ["C", "3a", 0, 0, 0.6099]], "relaxed_in": "r²SCAN", "starting_structure": "a guess, made by putting other elements into a known structure and scaling its cell"}, "values": {"sites": {"Hf1": {"Vzz_1e21_V_per_m2": 12.3, "asymmetry": 0.0, "isotope": "177Hf", "quadrupole_coupling_size_MHz": 1002, "highest_NQR_line_MHz": 215}, "Hf2": {"Vzz_1e21_V_per_m2": 5.3, "asymmetry": 0.0, "isotope": "177Hf", "quadrupole_coupling_size_MHz": 432, "highest_NQR_line_MHz": 92.6}, "Zn": {"Vzz_1e21_V_per_m2": -11.7, "asymmetry": 0.0, "Vzz_axis": "along c", "isotope": "67Zn", "quadrupole_coupling_size_MHz": 34.4, "highest_NQR_line_MHz": 10.3}, "C": {"Vzz_1e21_V_per_m2": 0.33, "asymmetry": 0.0}}}, "ground_state": {"method": "r²SCAN", "program": "dft", "energy_above_hull_meV_per_atom": 131, "magnetic_order": "none"}, "notes_on_the_results": {"notes": ["At Hf1, Hf2 and C, a coarser mesh of k-points may change the gradient by up to a quarter, or by 0.04 × 10²¹ V/m² where it is small.", "The remaining notes are on the crystal's structure and ground state.", "Another structure of this formula, one from Alexandria in space group Cmcm, lies 115 meV per atom below the crystal."]}, "run_times": {"this_property": ["r²SCAN single point with electric field gradients (4 atoms, 17,150 k-points): 50 s on 16 vCPUs (Intel Xeon).", "r²SCAN single point with electric field gradients (4 atoms, 6,250 k-points): 35 s on 4 vCPUs (AMD EPYC).", "Together these used 16 vCPU-minutes."]}}